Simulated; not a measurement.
{"formula": "FeZrBr7", "space_group": "Pc", "property": "refractive index and optical absorption", "method": {"name": "r²SCAN+U+rVV10 by independent particles, moved to HSE06's gap, without excitons, local fields, phonons or spin–orbit coupling", "program": "dft", "known_error": "We have no test on magnets, and in our tests on 54 other crystals with direct gaps over 1.2 eV, it missed the refractive index measured below the gap by 3% on average."}, "notes": ["In a magnet one shift for all transitions is crude, and those within an ion's own shell, which colour many such crystals, are missing. Local fields would lower the index and the absorption most for light polarised perpendicular to its chains.", "The onsets share the error of HSE06's gap. In our tests on 44 magnetic insulators of 3d metals, HSE06 missed the measured gap, mostly an edge of absorption, by 0.7 eV on average, and was usually too wide.", "The remaining notes are on the crystal's structure and ground state.", "In our tests on five chlorides and bromides, the gap in r²SCAN with a U was up to 1.5 eV too narrow.", "r²SCAN+U+rVV10 can choose the wrong magnetic order, or give one to a crystal that really has none."], "caution": "The crystal's structure or ground state is in some doubt; see the notes after the results.", "values": {"refractive_index_at_long_wavelengths": 1.98, "electronic_permittivity": 3.93, "refractive_index_at_589_nm": 2.12, "refractive_index_at_589_nm_by_polarisation": {"at 36° from c": 2.05, "along b": 2.15, "at 49° from a": 2.15}, "birefringence_at_long_wavelengths": 0.069, "birefringence_at_589_nm": 0.106, "abbe_number": null, "onset_of_direct_absorption_at_1_per_μm_eV": 2.75, "onset_above_band_gap_eV": 0.04, "onset_of_direct_absorption_at_10_per_μm_eV": 2.92, "direct_absorption_at_589_nm_per_μm": 0, "efficiency_of_an_ideal_solar_cell_0.5_μm_thick_by_direct_absorption_percent": 7.7}, "structure": {"cell": {"a": 6.732, "b": 6.294, "c": 15.191, "beta": 103.79}, "sites": [["Fe", "2a", 0, 0.1068, 0], ["Zr", "2a", 0.2978, 0.5278, 0.1478], ["Br", "2a", 0.0186, 0.2701, 0.4934], ["Br", "2a", 0.1598, 0.2336, 0.749], ["Br", "2a", 0.3281, 0.2618, 1.0027], ["Br", "2a", 0.5021, 0.2798, 0.2614], ["Br", "2a", 0.5762, 0.2483, 0.6141], ["Br", "2a", 0.7508, 0.2138, 0.8788], ["Br", "2a", 0.945, 0.2692, 0.1348]], "relaxed_in": "r²SCAN+U+rVV10 (U = 2.5 eV on Fe)", "starting_structure": "a calculated one from the Open Quantum Materials Database"}, "ground_state": {"method": "r²SCAN+U+rVV10", "program": "dft", "energy_above_hull_meV_per_atom": 63, "magnetic_order": "antiferromagnetic"}, "notes_on_the_results": {"notes": ["Every transition is moved up by 0.74 eV, which makes the least direct gap 2.75 eV, as in HSE06. The band gap in HSE06 is 2.71 eV, and without phonons nothing is absorbed between the two.", "The transition across r²SCAN+U+rVV10's least direct gap is weak: its Kane energy 2|p|²/m is 0.32 eV, as a mean over polarisations. Several states lie at each end, and the Kane energy is summed over those at one end. The first transition at that point whose mean Kane energy is 1 eV or more lies 1.75 eV higher.", "The polarisations' onsets lie close together: their spread, from where one reaches 1 per μm to where all do, is 0.01 eV.", "Up to 10 eV, the mean ε₂, smoothed by 0.1 eV, has peaks of 2.2 at 3.1 eV, 5.4 at 4.6 eV, 2.9 at 6.6 eV and 3.3 at 7.6 eV.", "The mean index rises by 0.1672 from 656 to 486 nm, for an Abbe number of 6.7, which doesn't count, since the crystal absorbs at or near those wavelengths.", "Sunlight (AM1.5G) offers 3.9 mA/cm² above the band gap of 2.71 eV, of which a film 500 nm thick on a mirror, with no reflection at its front, absorbs 3.5. With only the radiative loss of a perfect absorber with that gap, a film's efficiency would be 7.7%.", "The remaining notes are on the crystal's structure and ground state.", "The crystal's relaxation moved far from the starting structure."]}, "run_times": {"this_property": ["HSE06 single point with band energies (36 atoms, 4 k-points, bands at 8 k-points, spin-polarised): 2.9 min on 32 vCPUs (AMD EPYC).", "r²SCAN+U+rVV10 single point with independent-particle optics (36 atoms, 32 k-points, 406 bands, k·p interpolation between the k-points, spin-polarised): 7.0 min on 16 vCPUs (Intel Xeon).", "r²SCAN+U+rVV10 single point with independent-particle optics (36 atoms, 32 k-points, 1 k-point for the optics, 112 empty bands, spin-polarised): 2.1 min on 16 vCPUs (AMD EPYC).", "Together these used 4.0 vCPU-hours."]}}